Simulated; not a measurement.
{"formula": "BaPt2Zn3", "space_group": "C2/m", "property": "optical response and colour of a metal", "method": {"name": "r²SCAN", "program": "dft", "known_error": "In our tests on 21 metals, its reflectance near 633 nm missed the measured one by 4 percentage points in the median, but by 19 to 28 in copper, TiN and AuAl₂, and in an earlier test by 38 in VN."}, "notes": ["The spectrum is that of independent particles, without local fields or spin–orbit coupling. The free electrons' damping isn't calculated, but taken as 0.1 eV. The transitions between bands are smeared by 0.1 eV, and their lifetimes, which would smooth peaks and dips, are left out.", "A reflectance is a flat surface's at normal incidence, and the colour is that of its mirror reflection in daylight. They and ε are means over polarisations. The film is free-standing and has that mean ε, and the sunlight is AM1.5G. The sphere is far smaller than the wavelength, and a value for a range is a mean over photon energy.", "The lowest plasmon is taken as the first energy at which ε₁ rises through zero with an ε₂ under 2, or under 5 if that zero is sharp. The strongest peak of energy loss can lie far higher. Over 8 eV ε₁ often grazes zero, so the plasmon can be many eV wide, and another zero could have counted. Its energy hasn't been tested against measurement."], "caution": "The crystal's structure or ground state is in some doubt; see the notes after the results.", "structure": {"cell": {"a": 15.305, "b": 4.36, "c": 8.05, "beta": 113.8}, "sites": [["Ba", "4i", 0.1561, 0, 0.0884], ["Pt", "4i", 0.1664, 0, 0.6239], ["Pt", "4i", 0.4824, 0, 0.8238], ["Zn", "4i", 0.0085, 0, 0.3408], ["Zn", "4i", 0.3162, 0, 0.5505], ["Zn", "4i", 0.4032, 0, 0.3272]], "relaxed_in": "r²SCAN", "starting_structure": "a calculated one from the Alexandria database"}, "values": {"unscreened_plasma_energy_of_free_electrons_eV": 3.65, "least_unscreened_plasma_energy_over_polarisations_eV": 2.17, "polarisation_of_plasmon_and_onset": "in the direction in which the crystal conducts best", "lowest_plasmon_eV": 11.2, "interband_onset_eV": null, "reflectance_percent": {"450 nm": 50, "550 nm": 56, "633 nm": 63, "650 nm": 64}, "permittivity_at_633_nm": {"ε1": -8.1, "ε2": 14}, "interband_ε2": {"0.5 eV": 67, "0.75 eV": 54, "1 eV": 42, "1.25 eV": 35, "1.5 eV": 22, "2 eV": 13, "3 eV": 11, "5 eV": 4.6}, "plasmonic_quality_−ε1/ε2_at_633_nm": 0.57, "colour_CIELAB": {"L*": 80, "a*": 3, "b*": 6, "C*": 7}, "sunlight_absorbed_by_an_opaque_piece_percent": 37, "daylight_through_a_10_nm_film_percent": 33, "width_of_hyperbolic_range_eV": 0.0, "absorption_of_a_small_sphere_in_water_um2_per_um3": {"400 to 700 nm": 21, "700 to 1350 nm": 4.5}, "mean_interband_ε2_from_800_to_2500_nm": 43}, "ground_state": {"method": "r²SCAN", "program": "dft", "energy_above_hull_meV_per_atom": 37, "magnetic_order": "none"}, "notes_on_the_results": {"notes": ["The free electrons' plasma energy is 3.65 eV (4.7 along b, 3.6 at 14° from a and 2.2 at 38° from c). The plasmon is given for light polarised in the direction in which the crystal conducts best. That polarisation's ε₁ first rises through zero at 6.56 eV, but with an ε₂ of 2.6 that is too damped to count as a plasmon. With such a loss a zero counts only if its width is under a fifth of its energy, and this one's width is 3.85 eV. The lowest zero that is sharp, or has little loss, is the plasmon at 11.20 eV.", "For light polarised in the direction in which the crystal conducts best, the ε₂ of the transitions between bands is already over 1 at 0.3 eV, the lowest energy that is looked at, so no onset is given. A clear window, in which it stays under 1 just above the plasmon, is looked for only where the plasmon lies under 5 eV.", "At 633 nm, by axis, ε is −13 + 13i along b, −11 + 13i at 27° from a and −0.81 + 17i at 50° from c. Depending on the polarisation, the reflectance runs from 52 to 71%, a contrast of 19 points.", "The absorption of a small sphere of it in water has no strong, clear peak between 0.5 and 5 eV, but rises to 100 μm² per μm³ by 5 eV. The sphere's plasmon needs ε₁ near −3.5 and a small ε₂.", "From 0.3 eV, the lowest energy that is looked at, to 1.34 eV, ε₁ is negative for one polarisation and positive for another, and that is the widest of several such stretches. But to count as hyperbolic it has to be larger in size than ε₂ in both, and no such range is 0.05 eV wide. Within that stretch it comes nearest at 0.59 eV, where ε is −47 + 68i along b and 26 + 44i perpendicular to the ab plane.", "The remaining notes are on the crystal's structure and ground state.", "The crystal lies 37 meV per atom above another structure of this formula, one from our own calculations in space group Pnma."]}, "run_times": {"this_property": ["r²SCAN single point with independent-particle optics (12 atoms, 288 k-points, 185 bands, k·p interpolation between the k-points): 2.0 min on 16 vCPUs (Intel Xeon)."]}}